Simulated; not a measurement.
{"formula": "Ba3YPt2O9", "space_group": "P-3m1", "property": "magnetic ordering temperature, exchange couplings and magnons", "method": {"name": "r²SCAN linear response, with a classical Monte Carlo", "program": "The DFT code and UppASD 6.0.2", "known_error": "Our tests had too few crystals with such spins to give its error, but a weak ferromagnet's temperature can be over ten times too high."}, "notes": ["These values belong to the calculated collinear order, which may well not be the real one, and another order would have others.", "The spins are turned slightly, with all the electrons free to relax, and the energy is mapped on E = −Σ J e·e over pairs of unit vectors, so a positive J favours parallel spins.", "The response is on a k-mesh of 525 points, with 162 empty bands and a smearing of 0.1 eV.", "The Curie–Weiss temperature is much rougher than an ordering temperature, and can have the wrong sign where couplings compete.", "An element's sites are numbered as they come in the structure.", "The values leave out spin–orbit coupling.", "The remaining notes are on the crystal's structure and ground state.", "Without a U, r²SCAN can turn an insulating oxide or halide with moments into a metal.", "r²SCAN can give a metal moments that are too large, or that the real one lacks, and can choose the wrong order."], "caution": "Some of these results are doubtful; see the notes after them.", "structure": {"cell": {"a": 5.841, "c": 7.192}, "sites": [["Ba", "1a", 0, 0, 0], ["Ba", "2d", "1/3", "2/3", 0.3204], ["Y", "1b", 0, 0, 0.5], ["Pt", "2d", "1/3", "2/3", 0.8372], ["O", "3e", 0.5, 0, 0], ["O", "6i", 0.1759, 0.8241, 0.6791]], "relaxed_in": "r²SCAN", "starting_structure": "a calculated one from the Alexandria database"}, "values": {"curie_temperature_K": null}, "ground_state": {"method": "r²SCAN", "program": "dft", "energy_above_hull_meV_per_atom": 49, "magnetic_order": "ferromagnetic"}, "notes_on_the_results": {"notes": ["None of the figures below is given as a value, since its spins lie on molecules or small clusters, whose atoms turn together, and the model takes each atom for a spin of its own.", "An oxide or a halide without a gap is often a false metal, whose couplings can be far from the real crystal's.", "In this calculation it is a metal. Its spins are Pt 0.32 and O1 0.11 μB, with what they induce around them.", "The chief couplings in meV, each with the first atom's number of such neighbours: Pt–O1 +9.0 (3 at 2.05 Å), −0.42 (6 at 4.61 Å), +0.38 (6 at 6.19 Å); O1–O1 −0.24 (4 at 2.92 Å); Pt–Pt +5.6 (3 at 4.11 Å), +1.3 (3 at 5.91 Å). They are chosen by strength, number and nearness, and the strongest left out is O1–O1 +0.6 (2 at 5.84 Å), +0.2 (4 at 5.84 Å).", "All of one atom's couplings add up to: Pt +46.9, O1 +19.4 meV. The model fades them out between 7 and 14 Å, and each sum is of the faded ones, though the chief couplings are given whole.", "In the model this order is stable against every small turn, so no spiral, canting or other order lies lower.", "In a classical Monte Carlo (UppASD) it orders at 81 K, against 133 K in mean field. Moments this small change their size as they turn, which the model leaves out, so the temperatures may be wrong by a factor of two or more. The Curie–Weiss temperature is +126 K.", "Magnons, by UppASD's linear spin-wave theory without anisotropy: their band is 515 meV wide, and the stiffness D of ħω = Dq² is 528 meV Å². That is an exchange stiffness A of 0.96 pJ/m. The higher magnons would be broadened by the electrons' spin flips. The model holds these small moments at a fixed size, so its magnons may be far off.", "The remaining notes are on the crystal's structure and ground state.", "The Pt ions lie on a symmetry axis and, by a rough count from the net moment, may have their d level partly filled. Uniform strains that split it led to no clearly lower state, but no run started from a Jahn–Teller distortion that alternates from ion to ion. So r²SCAN could have missed a gap that needs such a distortion, or an order of the orbitals or charges.", "The ground state's Fermi level lies about 0.2 eV below a gap of about 1.1 eV, with 1 hole between them for every 15 atoms.", "The moments vanish in a run with spin–orbit coupling, so the magnetic order that is given may exist only without it."]}, "run_times": {"this_property": ["r²SCAN single point (15 atoms, 100 k-points, spin-polarised, light settings): 19 s on 4 vCPUs (Intel Xeon).", "r²SCAN single point with exchange couplings (15 atoms, 525 k-points, spin-polarised): 17 min on 16 vCPUs (AMD EPYC).", "UppASD, classical Heisenberg Monte Carlo temperature scan with the model's ground state and spin waves (5 spins and 677 couplings per cell, supercells of some thousands of spins): 33 s on 16 vCPUs (AMD EPYC).", "Together these used 4.7 vCPU-hours."]}}